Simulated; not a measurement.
{"formula": "CdAl4P4Se", "space_group": "R3m", "property": "Pockels effect", "method": {"name": "r²SCAN perturbation theory for χ⁽²⁾, the Raman tensors, the Born charges and the vibrations at Γ, in a clamped cell at 0 K and at low optical frequency", "program": "The DFT code, with our own scripts for combining those by Veithen, Gonze and Ghosez's formula", "known_error": "In our tests on ten bulk crystals with gaps over 1.5 eV in r²SCAN, a main entry was typically 16% from the measured one and 0.6 to 1.3 times it, but three or four times off against films of AlN and GaN, and other entries were rougher."}, "notes": ["r is in Voigt's notation, with x along a and z along c. Symmetry gives the entries that aren't listed, and all change sign in the inverted crystal.", "Each largest value is over all polarisations of the light and directions of the field. The field's sense, which isn't given, is the one that makes r positive, and its parts' signs follow that.", "A field E changes the refractive index n by −n³rE/2.", "The remaining notes are on the crystal's structure and ground state.", "The gap in r²SCAN is typically 20 to 30% too narrow, by our tests."], "values": {"largest_r_pm_per_V": 1.44, "largest_n3r_pm_per_V": 29.4, "largest_n3r_over_the_permittivity_along_the_field_pm_per_V": 2.96, "of_the_largest_r": {"light_polarised": "along c", "field": "along c", "electrons_part_pm_per_V": 1.83, "ions_part_pm_per_V": -0.38, "clamped_permittivity_along_the_field": 9.9, "vibrations_that_give_most": [{"frequency_cm-1": 418, "part_pm_per_V": -0.31, "kinetic_energy": "58% on Al and 42% on P"}, {"frequency_cm-1": 342, "part_pm_per_V": -0.22, "kinetic_energy": "86% on P"}, {"frequency_cm-1": 151, "part_pm_per_V": 0.17, "kinetic_energy": "32% on Se, 31% on Al and 31% on P"}]}, "r_pm_per_V": {"r33": -1.44, "r22": 0.98, "r51": 0.79, "r13": 0.63}, "electrons_parts_pm_per_V": {"r33": -1.83, "r22": 1.18, "r51": 0.84, "r13": 0.88}, "ions_parts_pm_per_V": {"r33": 0.38, "r22": -0.2, "r51": -0.05, "r13": -0.25}, "refractive_indices_for_light_polarised": {"across c": 2.661, "along c": 2.73}}, "structure": {"cell": {"a": 3.923, "c": 49.153}, "sites": [["Cd", "3a", 0, 0, 0], ["Al", "3a", 0, 0, 0.1938], ["Al", "3a", 0, 0, 0.3992], ["Al", "3a", 0, 0, 0.5909], ["Al", "3a", 0, 0, 0.7965], ["P", "3a", 0, 0, 0.0507], ["P", "3a", 0, 0, 0.2423], ["P", "3a", 0, 0, 0.4477], ["P", "3a", 0, 0, 0.845], ["Se", "3a", 0, 0, 0.6396]], "relaxed_in": "r²SCAN", "starting_structure": "a calculated one, made by putting other elements into a structure from the Materials Project or the Crystallography Open Database and relaxing it with the learned potential PET-OMat"}, "ground_state": {"method": "r²SCAN", "program": "dft", "energy_above_hull_meV_per_atom": 32, "magnetic_order": "none"}, "notes_on_the_results": {"notes": ["The electrons' response keeps r²SCAN's own gap, which is about 2.1 eV on its k-mesh, though a mesh can miss the band edges. The cell is clamped, as above its acoustic resonances, so the part that a piezoelectric strain adds is left out.", "The product n³r is largest for about the same light and field as r.", "The ratio of n³r to the clamped permittivity along the field is largest for about the same light and field as r."]}, "run_times": {"this_property": ["r²SCAN DFPT Raman tensors and χ⁽²⁾ with their ground state (10 atoms, 49 k-points, 392-point k-mesh for the density and further k-points of its own for the field's response): 2.2 min on 16 vCPUs (AMD EPYC).", "r²SCAN DFPT Γ-point phonons, permittivity and Born charges with their ground state (10 atoms, 100 k-points, further k-points of its own for the field's response): 43 s on 16 vCPUs (AMD EPYC).", "Together these used 46 vCPU-minutes."]}}